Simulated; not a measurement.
{"formula": "GdCu5", "space_group": "P6/mmm", "property": "orbital make-up of the electronic states", "method": {"name": "r²SCAN, with Löwdin's projections of the states", "program": "our DFT code", "known_error": "In our tests on 61 crystals, our DFT code and VASP agreed within 0.05 eV on a centre and 1 point on a share nine times in ten, but another choice of orbitals often changes a share by 10 to 60% of itself, and typically moves a centre by 0.1 eV, or by 0.3 for an early metal's d and 0.7 for a metal's p."}, "notes": ["Our DFT code projects the states on free atoms' orbitals, made orthogonal by Löwdin's method, and our own script averages over energy, so counts and shares are approximate.", "A shell's centre is the mean energy of the middle 80% of its filled states, over all its element's atoms, and its marks are the means around their 10% and 90% points. Its count includes its share of the bonds, so a formally empty shell has one too.", "r²SCAN puts Gd's filled 4f states about 3 eV too high, and its empty ones too low.", "Energies are from the Fermi level, and states are counted down to −12 eV, or −17 for Gd 5d. A shell may have gaps between its marks, so its centre is a mean and needn't be a level. Weight in a distant band can pull a mark far out, and the centre too.", "Densities of states are of both spins, and are converged to about 5%, except beside narrow peaks and in dips. Those at the Fermi level are averaged over about 0.1 eV, so beside a steep edge they take in its tail.", "The d shell of Gd is wide enough to take in part of the neighbours' states, so its weight in the filled states and at the Fermi level can be too high.", "These states are calculated without spin–orbit coupling, which would split Gd 4f.", "The remaining notes are on the crystal's structure and ground state.", "r²SCAN can choose the wrong magnetic order in a metal."], "caution": "Some of these results are doubtful; see the notes after them.", "values": {"filled_shells": {"Gd 5d": {"electrons_per_atom": 2.4, "centre_eV": -2.84, "lower_mark_eV": -5.7, "upper_mark_eV": -0.2}, "Gd 4f": {"electrons_per_atom": 7.0, "centre_eV": -5.53, "lower_mark_eV": -5.6, "upper_mark_eV": -5.4}, "Cu 3d": {"electrons_per_atom": 9.7, "centre_eV": -3.23, "lower_mark_eV": -4.4, "upper_mark_eV": -2.1}}, "states_at_the_fermi_level_per_eV_per_atom": 0.57, "mean_states_per_eV_per_atom_in_ranges_from_the_fermi_level": {"−1.5 to 0 eV": 0.38, "−0.3 to 0 eV": 0.52, "0 to 0.3 eV": 0.54, "0 to 1.5 eV": 0.56}, "shares_at_the_fermi_level_percent": {"Gd 5d": 35, "Cu 3d": 23, "Gd 4f": 1, "the rest": 40}, "states_at_the_fermi_level_per_eV_per_atom_of_its_element": {"Gd 5d": 1.21, "Gd 4f": 0.037, "Cu 3d": 0.16}}, "structure": {"cell": {"a": 5.024, "c": 4.031}, "sites": [["Gd", "1a", 0, 0, 0], ["Cu", "2c", "1/3", "2/3", 0], ["Cu", "3g", 0.5, 0, 0.5]], "relaxed_in": "r²SCAN", "starting_structure": "a measured one from the Crystallography Open Database"}, "ground_state": {"method": "r²SCAN", "program": "our DFT code", "energy_above_hull_meV_per_atom": 0, "magnetic_order": "ferromagnetic"}, "notes_on_the_results": {"notes": ["Within 1.5 eV of the Fermi level the density of states, per eV and atom and averaged over about 0.1 eV, is highest (2.01) at the upper end of that range. Within 1.5 eV of the Fermi level it is lowest (0.30) at −0.90 eV.", "The rest of the states lies in shells that aren't named, such as most elements' outer s, or in no orbital, as between the atoms. At the Fermi level it is so large that the named shells are a poor description. Most metals' empty p shells aren't projected on, so their neighbours' counts and shares take in part of that weight.", "The remaining notes are on the crystal's structure and ground state.", "Learned potentials relaxed some other structures of this formula and put them higher, and DFT didn't calculate them, so one may still be lower."]}, "run_times": {"this_property": ["Our DFT code, r²SCAN single point with density of states (6 atoms, 576 k-points, 3,600-point k-mesh for the density of states, spin-polarised): 26 s on 16 vCPUs (AMD EPYC)."]}}